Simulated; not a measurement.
{"formula": "TiF4", "space_group": "Pnma", "property": "point defect", "of": {"defect": "interstitial Ti"}, "method": {"name": "r²SCAN+rVV10 supercell at one k-point, searched from several starting structures in PBEsol, corrected for its size, and set against HSE06's band edges", "program": "VASP 6.6.1, with our DFT code for the band edges and the permittivity, and pydefect 0.10.1 for the correction"}, "notes": ["Charges from +4 to −2 were calculated, in a supercell of 180 atoms whose images lie 9.4 Å apart. There, at one mean-value k-point, away from Γ, VASP relaxed 25 defect structures with PBEsol, and then, with r²SCAN+rVV10, the best at each charge that the defect held. A relaxation stops, often at its first step in the second functional, once it is predicted to gain under 4 meV more in the first or 8 meV in the second, and that gain is counted. One that runs out of steps may have up to 50 meV left. The size correction (after Kumagai and Oba) uses a static permittivity of 5 to 22 by axis.", "Each charge's spin was chosen at a k-point that splits degenerate levels, and in PBEsol unless another came close there, so a higher one may be the true one. Only its likeliest places were calculated, so a lower one may have been missed. Only the nearest neighbours are listed, so longer bonds may be left out.", "The remaining notes are on the crystal's structure and ground state.", "A real form can lie above another if it is made at high pressure or temperature. DFT can also misrank two forms, as r²SCAN puts rutile above anatase, and hcp Co above bcc.", "The gap of a halide in r²SCAN+rVV10 is typically 25 to 35% too narrow, by our tests."], "caution": "Some of these results are doubtful; see the notes after them.", "structure": {"cell": {"a": 22.131, "b": 3.859, "c": 9.401}, "sites": [["Ti", "4c", 0.0732, 0.25, 0.1434], ["Ti", "4c", 0.0983, 0.25, 0.5522], ["Ti", "4c", 0.2366, 0.25, 0.297], ["F", "4c", 0.0242, 0.25, 0.6169], ["F", "4c", 0.0694, 0.25, 0.3549], ["F", "4c", 0.0895, 0.25, 0.9633], ["F", "4c", 0.1386, 0.25, 0.7114], ["F", "4c", 0.1606, 0.25, 0.1847], ["F", "4c", 0.1769, 0.25, 0.4511], ["F", "4c", 0.2715, 0.25, 0.7992], ["F", "4c", 0.2753, 0.25, 0.1348], ["F", "4c", 0.296, 0.25, 0.4189], ["F", "4c", 0.3997, 0.25, 0.0345], ["F", "4c", 0.4218, 0.25, 0.6605], ["F", "4c", 0.4943, 0.25, 0.365]], "relaxed_in": "r²SCAN+rVV10", "starting_structure": "a calculated one from the Materials Project"}, "values": {"stable_charges": null, "transition_levels": null, "formation_energy_with_fermi_level_at_valence_band_top_eV": null, "formation_energy_with_fermi_level_in_mid_gap_eV": null}, "ground_state": {"method": "r²SCAN+rVV10", "program": "our DFT code", "energy_above_hull_meV_per_atom": 9, "magnetic_order": "none"}, "notes_on_the_results": {"notes": ["The band edges are HSE06's, by our DFT code, 6.5 eV apart. Aligned by the mean electrostatic potential, HSE06's valence-band top lies 1.03 eV below r²SCAN+rVV10's, and its conduction-band bottom 0.65 eV above r²SCAN+rVV10's, whose gap is 4.78 eV with the supercell's settings. Unless it is said below, a deep level stays put while those edges move, so its depth changes by that edge's shift.", "The defect's levels aren't settled, since at a charge of +4 a run didn't finish or didn't settle.", "The study goes on without counting those runs of the defect, so none of the numbers below is settled. That leaves no calculated state at a charge of +4, though one there may be stable. It may lie far lower, so any formation energy below may be far too high, and any charge beyond those that were calculated is a guess. As the Fermi level rises through the gap, the defect's charge goes from +3 to +2, then +1, then 0. (+3/+2) lies 4.55 eV above the valence-band top and 1.90 eV below the conduction-band bottom. (+2/+1) lies 5.32 eV above the valence-band top and 1.14 eV below the conduction-band bottom. (+1/0) lies 5.48 eV above the valence-band top and 0.98 eV below the conduction-band bottom.", "At a charge of +3, with one unpaired electron and 75% of the atoms' spin on one Ti, it has 6 F at 1.89 to 1.99 Å. At a charge of +2, with two unpaired electrons and 40% of the atoms' spin on one Ti, it has 6 F at 1.94 to 1.98 Å. At a charge of +1, with three unpaired electrons, it has 6 F at 1.95 to 1.99 Å. At a charge of 0, with two unpaired electrons and 79% of the atoms' spin on six Ti, it has 6 F at 1.97 to 2.00 Å.", "Formation energy, not settled: −5.49 eV with the Fermi level in mid-gap (−15.17 eV at the valence-band top and 0.18 eV at the conduction-band bottom), under the conditions of growth that favour the defect most, with a chemical potential, counted from the element at 0 K, of −4.00 eV for Ti, in equilibrium with solid TiF₃ from the Materials Project. Under the conditions that favour it least, it costs 9.87 eV more. Where the energy is below zero, the defect would form until it had moved the Fermi level.", "At a charge of +2 the defect can capture a hole from the valence-band top, which frees 4.55 eV. Its luminescence isn't settled, since its levels aren't, so these numbers are only for information. The atoms then move, by 1.8 amu^½ Å in mass-weighted distance, and give 0.86 eV to phonons, so the emission peaks at 3.69 eV. Of that relaxation, 0.43 eV is the correction for the cell's size, mostly for the ions' polarisation beyond it. The motion and its forces are only those within the cell. By the forces that set off that motion, the phonons' mean energy is 75 meV, and so the Huang–Rhys factor is 11. That makes the band 0.60 eV wide at half its height in the cold, and 0.63 eV at 300 K. The two states' parabolas cross 4.0 eV up, which is the classical barrier to capture without light. Any error in HSE06's gap passes into these energies.", "At a charge of +4 at least one starting structure didn't settle, or rearranged the whole cell, and is left out. Where Ti has a partly filled d or f shell, its levels are less sure, since r²SCAN misplaces such a shell.", "The remaining notes are on the crystal's structure and ground state.", "The crystal lies 9 meV per atom above another structure of this formula, one from our own calculations in space group P-42_1m."], "on_the_method": {"known_error": "This sort of defect wasn't checked systematically, but donors' levels deeper than 0.1 eV were 0.4 eV from measured ones on average, and anion vacancies' 0.6 eV; formation energies were 0.5 eV off for Schottky and Frenkel pairs, nearly all in halides, and a like calculation of neutral oxygen vacancies was 0.8 eV off."}}, "run_times": {"this_property": ["Our DFT code, r²SCAN single point (60 atoms, 12 k-points): 35 s on 4 vCPUs (AMD EPYC).", "Our DFT code, r²SCAN single point (60 atoms, 48 k-points): 28 s on 16 vCPUs (AMD EPYC).", "Our DFT code, r²SCAN single point with band energies, 3 runs (60 atoms, 12 k-points): from 11 s (bands at 6 k-points) to 40 s (bands at 49 k-points) on 16 vCPUs (AMD EPYC), summing to 65 s.", "Our DFT code, HSE06 single point with band energies (60 atoms, 10 k-points, bands at 1 k-point): 3.5 min on 32 vCPUs (AMD EPYC).", "Our DFT code, r²SCAN single point with band energies (60 atoms, 24 k-points, bands at 4 k-points): 15 s on 16 vCPUs (AMD EPYC).", "Our DFT code, r²SCAN DFPT Γ-point phonons, permittivity and Born charges with their ground state (60 atoms, 12 k-points, further k-points of its own for the field's response): 4.1 min on 16 vCPUs (AMD EPYC).", "pydefect, finite-size charge corrections, 22 runs: 3 to 6 s each on 4 vCPUs, summing to 1.7 min.", "Its runs, timed or not, include those on the perfect crystal, and any on an element, but not those behind its hull of competing phases."]}}